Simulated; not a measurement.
{"formula": "SrYb2(PO4)2·2H2O", "space_group": "C2/m", "property": "relaxed structure and formation energy", "method": {"name": "r²SCAN", "program": "dft", "known_error": "On oxides and halides in our tests, it missed measured formation enthalpies by 0.07 eV per atom and volumes by 1% on average. Its competing phases and elements may have used any of our builds. Put on one zero, their energies agreed within 0.13 meV per atom in nine of ten, but about one magnetic run in fifty ended in another state."}, "notes": ["The hull is built from a list of measured and predicted phases of these elements, in the same method. Most of those were relaxed by a learned potential and then loosely by DFT, which in a few left the potential's cell as it was.", "The formation energy leaves out zero-point energy, which matters with so much hydrogen.", "A label such as H1 counts that element's sites, in the structure's order.", "Our list of phases has no other structure of this formula, so none was compared.", "r²SCAN binds trivalent Yb too weakly, by about 0.6 eV for each Yb atom beyond its usual error, and divalent YbCl₂ by 0.4, in our tests against measurement."], "caution": "Some of these results are doubtful; see the notes after them.", "values": {"formation_energy_eV_per_atom": -2.352, "energy_above_hull_meV_per_atom": 143, "cohesive_energy_eV_per_atom": 5.0, "band_gap_eV": 0.0, "states_at_fermi_level_per_eV_per_atom": 0.17, "unenhanced_sommerfeld_coefficient_mJ_per_K2_per_mol_of_atoms": 0.4, "density_g_per_cm3": 5.07, "volume_Å3_per_atom": 11.38, "magnetic_order": "none", "formation_energy_with_spin_orbit_eV_per_atom": -2.345, "band_gap_with_spin_orbit_eV": 0.0, "states_at_fermi_level_with_spin_orbit_per_eV_per_atom": null, "dimensions_of_bonding": 3, "is_polar": false, "nearest_neighbours_Å": {"H–O": 0.97, "P–O": 1.53, "Yb–O": 2.34, "Sr–O": 2.54}, "neighbours": {"Sr": "8 O (2 at 2.54, 4 at 2.76 and 2 at 2.86 Å)", "Yb": "6 O (4 at 2.34 and 2 at 2.35 Å) [YbO₆ octahedron, angles 80 to 100°]", "H1": "1 O at 0.97 Å, facing 1 O at 2.39 Å (O–H···O 121°)", "H2": "2 O at 1.07 and 1.37 Å (162° apart)", "P": "4 O (1 at 1.53, 2 at 1.55 and 1 at 1.58 Å)", "O1": "2 H at 0.97 and 1.07 Å (101° apart) and 2 Yb at 2.34 Å (Yb–O–Yb 91°)", "O2": "1 H at 1.37 Å, 1 P at 1.53 Å and 1 Sr at 2.54 Å", "O3": "1 P at 1.58 Å, 2 Yb at 2.35 Å and 1 Sr at 2.86 Å", "O4": "1 P at 1.55 Å, 1 Yb at 2.34 Å and 1 Sr at 2.76 Å"}, "shortest_distances_of_other_pairs_Å": {"Yb–Yb": 3.34, "Sr–Yb": 3.97}, "lowest_mixture_of_other_formulas": [{"formula": "YbPO4", "space_group": "I4_1/amd", "share_of_atoms": 0.442, "formation_energy_eV_per_atom": -3.079, "structure_is_from": "the Materials Project"}, {"formula": "Sr5(PO4)3(OH)", "space_group": "P6_3", "share_of_atoms": 0.232, "formation_energy_eV_per_atom": -3.051, "structure_is_by_analogy": true}, {"formula": "Yb(OH)3", "space_group": "R-3", "share_of_atoms": 0.221, "formation_energy_eV_per_atom": -1.931, "structure_is_by_analogy": true}, {"formula": "H2", "share_of_atoms": 0.105}], "energy_above_that_mixture_meV_per_atom": 143}, "structure": {"cell": {"a": 9.159, "b": 6.673, "c": 7.759, "beta": 114.28}, "sites": [["Sr", "2a", 0, 0, 0], ["Yb", "4f", 0.25, 0.25, 0.5], ["H", "4i", 0.0598, 0, 0.6453], ["H", "4i", 0.2355, 0, 0.8032], ["P", "4i", 0.4032, 0, 0.1967], ["O", "4i", 0.1679, 0, 0.6527], ["O", "4i", 0.2754, 0, 0.9933], ["O", "4i", 0.3029, 0, 0.3204], ["O", "8j", 0.0085, 0.3097, 0.2398]], "relaxed_in": "r²SCAN", "before_relaxation": {"source": "a calculated one from the Open Quantum Materials Database", "space_group": "C2/m", "cell": {"a": 9.062, "b": 6.393, "c": 7.593, "beta": 114.1}, "sites": [["Sr", "2a", 0, 0, 0], ["Yb", "4f", 0.25, 0.25, 0.5], ["H", "4i", 0.0543, 0, 0.6404], ["H", "4i", 0.2357, 0, 0.8021], ["P", "4i", 0.4055, 0, 0.196], ["O", "4i", 0.1625, 0, 0.6433], ["O", "4i", 0.2769, 0, 0.9875], ["O", "4i", 0.3036, 0, 0.3215], ["O", "8j", 0.0135, 0.3018, 0.2403]]}}, "notes_on_the_results": {"notes": ["DFT reaches this structure both by itself and after a learned potential has taken the relaxation's first steps. No distortion of lower symmetry was looked for, except any that an order of spins or orbitals brings, so the crystal may be unstable against one.", "The values with spin–orbit coupling rest on a further run, with no atom moved. All the others leave it out. The states vary steeply with energy near the Fermi level, so their average can be far from the density at that level itself.", "The states at the Fermi level are averaged over about 0.1 eV. Its bands overlap so little that this average may be what gives it most of them, so they and the Sommerfeld coefficient are only rough.", "Through its 8 O, Sr shares edges with 4 Yb and 2 P, and corners with 4 P. Through its 6 O, Yb shares edges with 2 Sr and 2 Yb, and corners with 4 P. Through its 4 O, P shares an edge with 1 Sr, and corners with 2 Sr and 4 Yb.", "The formation energy is relative to fcc Sr (ferromagnetic in r²SCAN, unlike the real metal; the moments lower that metal by about 8 meV per Sr atom), fcc Yb, H₂ molecules, black P (measured enthalpies usually start from red P or else from white P, which lies higher) and O₂ molecules.", "No moments survive from a start with parallel spins.", "Any gap is under 0.05 eV, as the valence and conduction bands touch or nearly do. r²SCAN puts ytterbium's filled 4f states too high, which often closes a gap. In that functional the crystal's electrons nearly fill whole bands, so the real one may well be a semiconductor.", "With spin–orbit coupling it has no gap, as the valence and conduction bands touch. Without it there is none, as they touch."]}, "run_times": {"relaxation_and_ground_state": ["The learned potential PET-MAD, first guess at the structure, which DFT may not use (19 atoms): 17 s on 4 vCPUs (AMD EPYC).", "r²SCAN single point, 2 runs (19 atoms, spin-polarised): 26 s (45 k-points) and 49 s (48 k-points) on 4 vCPUs (Intel Xeon).", "r²SCAN single point, 3 runs (19 atoms): from 9 s (144 k-points, spin-polarised, light settings) to 34 s (432 k-points) on 16 vCPUs (Intel Xeon), summing to 59 s.", "r²SCAN relaxation, 2 runs (19 atoms): 14 s (75 k-points, 8 steps) and 49 s (192 k-points, 9 steps) on 16 vCPUs.", "r²SCAN single point with band energies, 3 runs (19 atoms, 245 k-points): from 16 s (bands at 10 k-points) to 28 s (bands at 45 k-points) on 16 vCPUs (Intel Xeon), summing to 64 s.", "r²SCAN single point with density of states (19 atoms, 98 k-points, 784-point k-mesh for the density of states): 30 s on 16 vCPUs (Intel Xeon).", "r²SCAN+SOC single point with density of states (19 atoms, 98 k-points, 784-point k-mesh for the density of states): 4.7 min on 16 vCPUs (Intel Xeon).", "r²SCAN+SOC single point with band energies (19 atoms, 98 k-points, bands at 13 k-points): 28 s on 16 vCPUs (Intel Xeon).", "Together these used 2.4 vCPU-hours."]}}